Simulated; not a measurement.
{"material": "amorphous SiO₂/largely crystalline HfO₂ with an oxide layer of 75% Mg and 25% Ta", "family": "dipole layers between amorphous silica and largely crystalline hafnia", "design": {"dopant": "Mg", "codopant": "Ta", "share": 25}, "added_cations_1e14_per_cm2": {"Mg": 5.44, "Ta": 1.81}, "method": "Learned potentials made this structure. NEP89 quenched the two films, and PET-MAD relaxed them, and then, with every mass set to 25 u, melted the middle of the stack at 5000 K, held it at 3200 K for 4.5 ps, cooled it to 1400 K in 9 ps and then to 100 K, and relaxed it. r²SCAN at 500 eV (PAW, Γ point, dipole correction) then relaxed it for up to 12 steps, towards 0.12 eV/Å. Atoms tagged 0 stayed where the potentials put them, and those tagged 2 moved as one body. The undoped stacks' and crystalline oxides' values were calculated beforehand in the DFT code, with the same PAW files. A threshold shift is the vacuum step of a blank, which is the same stack with a layer of HfO₂, less this stack's.", "check_against_measurements": "This method missed its check: for six elements, differences between mean shifts were 0.32 V off, where 0.25 was allowed and predicting no change gives 0.44. That supports a large change's direction, and not its size. The other quantities are unchecked.", "limits": "There is no silicon channel, gate metal or fixed charge, and the layer was put at the interface by hand. The potentials have no explicit long-range electrostatics. PET-MAD's energies favour large dipoles more than r²SCAN's do, so it probably exaggerates differences between layers. The slab's free faces can set its gap. The melt's height is fixed by an assumed volume for each oxide, which the added thickness mostly repeats.", "note": "This is one small glass. Its step scatters from glass to glass by 0.6 to 1.2 V, depending on the layer, so only the mean of many is a prediction. A state's shares are as the DFT code divides it among the atoms, and another division would give other shares.", "zero_of_the_shifts": "The blank only adds HfO₂ to HfO₂, which should shift nothing, yet its vacuum step lies 0.26 ± 0.05 V from that of the stack with no layer, for an unknown cause. So the zero of these shifts is unsure by about that much, and those from the blank were mostly more negative than the measured ones.", "threshold_shift_of_all_cells_V": {"mean": -0.267, "standard_error": 0.081, "cells": 128, "mean_from_the_stack_with_no_layer": -0.003}, "r2SCAN": {"vacuum_step_hafnia_less_silica_eV": 0.144, "slab_gap_eV": 3.816, "highest_filled_state_shares": {"Si": 0.0, "O": 0.95, "Hf": 0.04, "Mg": 0.0, "Ta": 0.0}, "lowest_empty_state_shares": {"Si": 0.28, "O": 0.64, "Hf": 0.01, "Mg": 0.03, "Ta": 0.03}, "threshold_shift_V": -1.54, "largest_force_left_eV_per_angstrom": 0.062, "dopants": {"Mg": {"effective_coordination_number": 4.39, "oxygen_bond_angstrom": 2.038, "share_of_its_oxygens_on_Si": 0.39, "share_of_its_oxygens_on_Hf": 0.79}, "Ta": {"effective_coordination_number": 5.13, "oxygen_bond_angstrom": 1.963, "share_of_its_oxygens_on_Si": 0.17, "share_of_its_oxygens_on_Hf": 0.83}}, "Si_O_Si_bridges": 42, "oxygens_on_one_Si": 11, "O_O_bonds": 0}, "structure_from_the_learned_potentials": {"cell_angstrom": [10.5, 10.5, 28.0], "elements": "Si O O Si O O O O O O O O O O Si O O O O Si O Si O Si O O O Si O O Si O Si Si O O O O O Si O O Si Si Si Si Si O O O O O O Si Si O O O Si Si Si Si O O O O O O Si Si O O O O Hf O O Hf Hf O O Hf O O O O O Hf Hf O O Hf Hf O O Hf O O O O O Hf O O O Hf Hf Hf O O Hf O O O Hf O O O O O O O O Hf O Hf Hf Hf Hf O O O O O O O O Hf Hf Hf Hf O O O O Mg O O Ta Ta O O O O O O Mg O Mg Mg Mg Mg O", "tags": "1001111100110100100000001010110110011001000101000001100100111100111110012212212222211111122211212111212122211212122211221122112121112212122211111111111111111111111", "positions_angstrom": [[5.173, 5.627, 9.781], [6.033, 1.217, 6.172], [3.886, 8.082, 8.488], [1.623, 4.933, 12.578], [9.923, 9.386, 12.463], [9.576, 7.866, 10.233], [10.2, 1.598, 12.091], [6.486, 5.1, 10.543], [4.447, 2.524, 7.899], [1.002, 2.716, 5.136], [2.788, 5.533, 13.537], [7.661, 3.442, 12.005], [8.086, 0.843, 7.858], [1.463, 7.598, 9.582], [3.244, 1.565, 8.429], [6.092, 9.52, 7.705], [0.919, 6.185, 11.736], [9.304, 9.105, 7.907], [6.905, 5.936, 5.901], [1.547, 9.244, 5.739], [5.449, 5.414, 8.151], [9.769, 4.477, 8.368], [0.288, 3.91, 7.268], [2.596, 6.413, 5.862], [4.936, 2.85, 11.54], [10.462, 9.365, 5.46], [6.908, 1.895, 10.071], [6.982, 0.121, 6.875], [8.601, 7.972, 14.127], [3.882, 4.671, 9.981], [2.14, 1.703, 5.75], [8.545, 5.965, 11.984], [5.186, 8.446, 11.424], [4.805, 9.402, 8.676], [7.857, 9.764, 5.806], [9.084, 3.044, 9.008], [0.569, 10.062, 10.176], [8.753, 5.523, 7.678], [1.642, 5.239, 5.264], [3.558, 3.317, 10.809], [5.622, 3.816, 6.0], [9.032, 7.354, 5.844], [8.516, 5.862, 6.114], [6.488, 2.276, 11.633], [4.952, 2.414, 6.348], [10.178, 0.165, 11.5], [9.152, 8.893, 6.272], [4.192, 6.049, 5.843], [2.104, 0.169, 5.198], [2.278, 7.878, 5.157], [9.487, 4.816, 5.253], [2.956, 2.082, 9.917], [8.853, 0.166, 10.134], [5.515, 5.344, 6.515], [2.284, 7.912, 8.24], [5.42, 9.465, 10.164], [2.138, 6.531, 7.417], [2.01, 1.713, 7.386], [8.256, 1.646, 9.254], [9.781, 9.342, 9.433], [0.33, 6.685, 10.316], [7.255, 5.052, 11.995], [3.814, 0.082, 8.266], [1.738, 9.137, 7.343], [10.467, 5.327, 9.536], [6.656, 1.171, 12.72], [4.872, 7.01, 10.643], [3.916, 9.099, 12.218], [3.469, 9.007, 13.81], [0.465, 4.179, 5.678], [3.65, 2.209, 5.401], [6.5, 8.305, 12.392], [7.204, 10.075, 22.798], [1.956, 3.064, 22.815], [7.412, 8.396, 18.648], [1.956, 10.068, 22.803], [4.4, 6.561, 22.864], [10.266, 9.905, 17.522], [5.829, 3.064, 21.324], [9.644, 3.068, 22.861], [7.204, 3.071, 22.791], [0.584, 10.069, 21.332], [9.645, 6.571, 22.855], [3.78, 8.52, 17.536], [1.886, 8.583, 13.778], [0.445, 1.374, 17.314], [0.344, 6.818, 15.319], [7.016, 4.506, 15.384], [7.337, 4.767, 18.649], [1.956, 6.571, 22.814], [4.4, 3.058, 22.859], [0.586, 3.07, 21.34], [2.05, 4.812, 18.812], [3.267, 3.211, 18.721], [9.969, 4.818, 21.046], [4.767, 10.112, 16.599], [1.992, 8.316, 20.852], [1.076, 10.16, 19.173], [6.119, 6.439, 15.594], [2.926, 3.513, 16.06], [7.241, 8.318, 20.847], [1.898, 5.023, 15.408], [9.967, 8.32, 21.04], [0.728, 6.384, 19.237], [1.995, 4.821, 20.859], [8.499, 8.319, 22.429], [3.248, 1.311, 22.437], [7.168, 1.324, 18.762], [5.746, 4.699, 17.313], [7.242, 4.826, 20.843], [1.941, 1.481, 18.68], [4.399, 10.061, 22.862], [8.51, 6.53, 18.959], [9.645, 10.069, 22.855], [8.495, 1.319, 22.426], [7.239, 1.319, 20.84], [0.802, 8.203, 17.534], [5.992, 6.723, 18.967], [9.968, 1.322, 21.042], [4.712, 1.312, 21.04], [10.397, 9.824, 15.448], [8.816, 8.293, 17.142], [4.718, 4.815, 21.049], [3.248, 8.311, 22.437], [5.977, 3.015, 19.215], [6.663, 8.256, 14.675], [8.496, 4.818, 22.429], [9.986, 6.633, 17.524], [5.83, 10.064, 21.329], [3.517, 6.097, 16.007], [6.011, 1.3, 17.08], [0.728, 4.834, 17.127], [1.992, 1.323, 20.852], [4.716, 8.312, 21.046], [0.751, 3.136, 19.233], [7.206, 6.57, 22.808], [8.59, 10.316, 18.605], [0.586, 6.569, 21.337], [5.835, 6.565, 21.334], [3.251, 4.812, 22.442], [4.586, 2.902, 17.147], [6.347, 5.246, 13.36], [6.128, 8.429, 16.962], [3.414, 6.262, 18.604], [4.594, 7.917, 14.294], [4.592, 5.966, 14.211], [3.518, 0.977, 17.488], [8.38, 2.966, 18.447], [0.042, 8.414, 14.35], [4.786, 6.844, 17.315], [8.241, 3.05, 14.733], [8.428, 5.069, 16.852], [2.276, 3.74, 11.703], [0.608, 4.284, 13.683], [5.594, 3.126, 15.293], [6.364, 10.125, 15.116], [8.434, 7.888, 12.109], [6.094, 10.021, 19.208], [6.735, 1.546, 14.624], [10.064, 3.153, 17.547], [2.242, 8.094, 18.836], [9.467, 3.053, 13.207], [3.662, 10.186, 14.904]]}, "structure_after_r2SCAN": {"cell_angstrom": [10.5, 10.5, 28.0], "elements": "Si O O Si O O O O O O O O O O Si O O O O Si O Si O Si O O O Si O O Si O Si Si O O O O O Si O O Si Si Si Si Si O O O O O O Si Si O O O Si Si Si Si O O O O O O Si Si O O O O Hf O O Hf Hf O O Hf O O O O O Hf Hf O O Hf Hf O O Hf O O O O O Hf O O O Hf Hf Hf O O Hf O O O Hf O O O O O O O O Hf O Hf Hf Hf Hf O O O O O O O O Hf Hf Hf Hf O O O O Mg O O Ta Ta O O O O O O Mg O Mg Mg Mg Mg O", "tags": "1001111100110100100000001010110110011001000101000001100100111100111110012212212222211111122211212111212122211212122211221122112121112212122211111111111111111111111", "positions_angstrom": [[5.129, 5.607, 9.763], [6.033, 1.217, 6.172], [3.886, 8.082, 8.488], [1.528, 4.907, 12.467], [9.839, 9.386, 12.355], [9.539, 7.871, 10.177], [10.166, 1.615, 12.046], [6.448, 5.062, 10.482], [4.447, 2.524, 7.899], [1.002, 2.716, 5.136], [2.712, 5.488, 13.389], [7.634, 3.428, 11.958], [8.086, 0.843, 7.858], [1.431, 7.625, 9.563], [3.244, 1.565, 8.429], [6.092, 9.52, 7.705], [0.848, 6.209, 11.7], [9.304, 9.105, 7.907], [6.905, 5.936, 5.901], [1.547, 9.244, 5.739], [5.449, 5.414, 8.151], [9.769, 4.477, 8.368], [0.288, 3.91, 7.268], [2.596, 6.413, 5.862], [4.892, 2.867, 11.52], [10.462, 9.365, 5.46], [6.868, 1.899, 10.036], [6.982, 0.121, 6.875], [8.504, 7.959, 13.994], [3.837, 4.651, 9.939], [2.14, 1.703, 5.75], [8.507, 5.97, 11.848], [5.118, 8.424, 11.388], [4.805, 9.402, 8.676], [7.857, 9.764, 5.806], [9.073, 3.052, 9.002], [0.553, 10.09, 10.138], [8.753, 5.523, 7.678], [1.642, 5.239, 5.264], [3.51, 3.308, 10.784], [5.622, 3.816, 6.0], [9.032, 7.354, 5.844], [8.516, 5.862, 6.114], [6.44, 2.276, 11.603], [4.952, 2.414, 6.348], [10.14, 0.189, 11.45], [9.152, 8.893, 6.272], [4.192, 6.049, 5.843], [2.104, 0.169, 5.198], [2.278, 7.878, 5.157], [9.487, 4.816, 5.253], [2.945, 2.046, 9.914], [8.835, 0.184, 10.113], [5.515, 5.344, 6.515], [2.284, 7.912, 8.24], [5.434, 9.44, 10.147], [2.138, 6.531, 7.417], [2.01, 1.713, 7.386], [8.234, 1.655, 9.251], [9.769, 9.352, 9.422], [0.287, 6.71, 10.282], [7.236, 5.038, 11.912], [3.814, 0.082, 8.266], [1.738, 9.137, 7.343], [10.49, 5.338, 9.5], [6.612, 1.163, 12.678], [4.813, 6.98, 10.619], [3.825, 9.102, 12.105], [3.36, 9.011, 13.695], [0.465, 4.179, 5.678], [3.65, 2.209, 5.401], [6.416, 8.272, 12.348], [6.905, 10.077, 22.562], [1.658, 3.066, 22.579], [7.181, 8.406, 18.444], [1.658, 10.071, 22.567], [4.101, 6.563, 22.628], [10.023, 9.92, 17.298], [5.53, 3.066, 21.088], [9.345, 3.07, 22.625], [6.905, 3.074, 22.555], [0.285, 10.072, 21.095], [9.347, 6.573, 22.619], [3.551, 8.515, 17.349], [1.79, 8.561, 13.64], [0.203, 1.385, 17.072], [0.208, 6.786, 15.134], [6.846, 4.481, 15.245], [7.116, 4.777, 18.467], [1.657, 6.573, 22.578], [4.101, 3.061, 22.623], [0.287, 3.073, 21.104], [1.786, 4.796, 18.604], [3.011, 3.211, 18.536], [9.67, 4.821, 20.81], [4.59, 10.109, 16.474], [1.694, 8.319, 20.616], [0.807, 10.174, 18.934], [5.972, 6.413, 15.462], [2.728, 3.524, 15.919], [6.942, 8.321, 20.61], [1.724, 5.026, 15.246], [9.668, 8.322, 20.804], [0.468, 6.393, 19.001], [1.697, 4.824, 20.622], [8.2, 8.322, 22.192], [2.949, 1.314, 22.201], [6.933, 1.33, 18.547], [5.567, 4.689, 17.134], [6.943, 4.829, 20.606], [1.688, 1.495, 18.455], [4.1, 10.064, 22.626], [8.257, 6.565, 18.744], [9.346, 10.072, 22.618], [8.196, 1.321, 22.19], [6.94, 1.322, 20.604], [0.555, 8.221, 17.295], [5.734, 6.709, 18.789], [9.669, 1.324, 20.806], [4.414, 1.314, 20.804], [10.248, 9.858, 15.242], [8.556, 8.29, 16.878], [4.419, 4.818, 20.813], [2.949, 8.313, 22.201], [5.695, 2.985, 18.976], [6.581, 8.235, 14.627], [8.197, 4.821, 22.193], [9.751, 6.634, 17.307], [5.531, 10.067, 21.093], [3.348, 6.101, 15.81], [5.834, 1.332, 16.828], [0.509, 4.837, 16.91], [1.693, 1.326, 20.616], [4.417, 8.315, 20.81], [0.475, 3.136, 18.99], [6.907, 6.572, 22.572], [8.33, 10.299, 18.383], [0.288, 6.572, 21.101], [5.536, 6.568, 21.098], [2.952, 4.814, 22.206], [4.377, 2.9, 16.998], [6.308, 5.243, 13.251], [5.904, 8.397, 16.794], [3.159, 6.243, 18.392], [4.487, 7.93, 14.188], [4.476, 5.966, 14.081], [3.332, 0.984, 17.336], [8.132, 2.966, 18.255], [-0.062, 8.41, 14.203], [4.551, 6.844, 17.148], [8.126, 2.992, 14.723], [8.269, 5.059, 16.69], [2.168, 3.718, 11.585], [0.498, 4.262, 13.557], [5.391, 3.161, 15.108], [6.226, 10.093, 15.018], [8.326, 7.881, 12.026], [5.805, 10.034, 18.936], [6.558, 1.523, 14.597], [9.786, 3.165, 17.269], [1.98, 8.086, 18.611], [9.379, 2.984, 13.21], [3.523, 10.219, 14.753]]}, "run_times": ["melt and quench of 2 cells with the learned potential PET-MAD, 64 runs (163 atoms): 2,509 to 5,820 s each on 4 vCPUs (AMD EPYC, Intel Xeon).", "r²SCAN relaxation, 128 runs (163 atoms): 96 to 949 s each on 16 vCPUs (AMD EPYC, Intel Xeon).", "HSE06 single point, 4 runs (163 atoms): 372 to 1,101 s each on 16 vCPUs (AMD EPYC, Intel Xeon)."]}